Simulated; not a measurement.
{"formula": "La4Y5Sc2", "space_group": "C2/m", "property": "Bader charges", "method": {"name": "r²SCAN, with Bader's analysis of the density", "program": "our DFT code", "known_error": "In our tests on over 100 crystals, our DFT code's and VASP's mean charges of an element differed by 0.01 e in the median, and by about 0.3 e at most, in perchlorates, where our DFT code's match a calculation with all the electrons."}, "notes": ["Sites are numbered by element in the order of the structure's list, and are given only where an element's atoms differ by 0.05 e or more.", "A Bader charge is not an oxidation state: in a salt it's usually smaller, and in an alloy it also counts how the atoms share the space.", "Our own script averages the atoms' charges, and gives any maximum of the density on a bond between two like atoms of a non-metal or metalloid to those atoms.", "Electrons between the atoms, as in an electride, count as an atom's unless the density has a maximum there."], "caution": "The crystal's structure or ground state is in some doubt; see the notes after the results.", "values": {"mean_charges_e": {"La": 0.11, "Y": 0.27, "Sc": -0.89}, "charges_of_unlike_sites_e": {"La1": 0.19, "La2": 0.03, "Y1": 0.23, "Y2": -0.01, "Y3": 0.57}, "mean_basin_volumes_Å3": {"La": 35.8, "Y": 30.9, "Sc": 35.7}}, "structure": {"cell": {"a": 18.935, "b": 5.607, "c": 6.972, "beta": 94.19}, "sites": [["La", "4i", 0.1806, 0, 0.8781], ["La", "4i", 0.4403, 0, 0.3043], ["Y", "2a", 0, 0, 0], ["Y", "4i", 0.2494, 0, 0.3687], ["Y", "4i", 0.3695, 0, 0.8004], ["Sc", "4i", 0.0767, 0, 0.4359]], "relaxed_in": "r²SCAN", "starting_structure": "a calculated one from the Alexandria database"}, "ground_state": {"method": "r²SCAN", "program": "our DFT code", "energy_above_hull_meV_per_atom": 85, "magnetic_order": "antiferromagnetic"}, "notes_on_the_results": {"notes": ["The remaining notes are on the crystal's structure and ground state.", "DFT often gives a metal weak moments that the real one lacks, so this one's may not be real."]}, "run_times": {"this_property": ["Our DFT code, r²SCAN single point with Bader charges, 2 runs (11 atoms, 240 k-points, spin-polarised): 2.9 to 4.7 min each on 16 vCPUs (AMD EPYC)."]}}